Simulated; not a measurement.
{"formula": "CsRbGeF6", "space_group": "P312", "property": "refractive index and optical absorption", "method": {"name": "r²SCAN by independent particles, moved to HSE06's gap, without excitons, local fields, phonons or spin–orbit coupling", "program": "dft", "known_error": "In our tests on 54 crystals with direct gaps over 1.2 eV, it missed the refractive index measured below the gap by 3% on average, while Abbe numbers were about a quarter too high, and absorption near the edge was often only half the measured."}, "notes": ["The onsets rest on HSE06's gap, which is too narrow in such halides, and leave out excitons, which lower a real edge and so take back part of that error. In our tests on five, that gap lay from 1.5 eV under the measured edge of absorption to 0.3 above it.", "The remaining notes are on the crystal's structure and ground state.", "The gap of a halide in r²SCAN is typically 25 to 35% too narrow, by our tests."], "structure": {"cell": {"a": 6.41, "c": 5.535}, "sites": [["Cs", "1a", 0, 0, 0], ["Rb", "1d", "1/3", "2/3", 0.5], ["Ge", "1f", "2/3", "1/3", 0.5], ["F", "6l", 0.4342, 0.1033, 0.6874]], "relaxed_in": "r²SCAN", "starting_structure": "a calculated one from the Alexandria database"}, "values": {"refractive_index_at_long_wavelengths": 1.37, "electronic_permittivity": 1.88, "refractive_index_at_589_nm": 1.38, "refractive_index_at_589_nm_by_polarisation": {"across c": 1.38, "along c": 1.37}, "birefringence_at_long_wavelengths": 0.007, "birefringence_at_589_nm": 0.007, "abbe_number": 98, "onset_of_direct_absorption_at_1_per_μm_eV": 8.64, "onset_above_band_gap_eV": 0.6, "onset_of_direct_absorption_at_10_per_μm_eV": 9.22, "direct_absorption_at_589_nm_per_μm": 0, "efficiency_of_an_ideal_solar_cell_0.5_μm_thick_by_direct_absorption_percent": 0.0}, "ground_state": {"method": "r²SCAN", "program": "dft", "energy_above_hull_meV_per_atom": 69, "magnetic_order": "none"}, "notes_on_the_results": {"notes": ["Every transition is moved up by 1.29 eV, which makes the least direct gap 8.04 eV, as in HSE06. That is also its band gap.", "The transition across r²SCAN's least direct gap, at Γ, is forbidden or nearly so: its Kane energy 2|p|²/m is under 0.01 eV. The first transition at that point whose mean Kane energy is 1 eV or more lies 0.56 eV higher.", "Direct absorption that is under 1 per μm, but can still matter in a thick piece, begins at the least direct gap of 8.04 eV.", "Some polarisation reaches 1 per μm at 8.60 eV, and at 8.72 eV all of them do, a spread of 0.12 eV. By axis, it is first reached at 8.72 eV across c and 8.60 eV along c.", "Up to 15 eV, the mean ε₂, smoothed by 0.1 eV, has peaks of 1.2 at 10.3 eV, 1.5 at 12.9 eV and 1.7 at 14.8 eV."]}, "run_times": {"this_property": ["HSE06 single point with band energies (9 atoms, 36 k-points, bands at 2 k-points): 14 s on 16 vCPUs (Intel Xeon).", "r²SCAN single point with independent-particle optics (9 atoms, 96 k-points, 81 bands, k·p interpolation between the k-points): 46 s on 4 vCPUs (Intel Xeon).", "r²SCAN single point with independent-particle optics (9 atoms, 96 k-points, 1 k-point for the optics, 27 empty bands): 15 s on 4 vCPUs (Intel Xeon).", "Together these used 7.8 vCPU-minutes."]}}